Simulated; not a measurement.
{"formula": "GdVO3", "space_group": "P-1", "property": "orbital make-up of the electronic states", "method": {"name": "r²SCAN+U (U = 1 eV on V), with Löwdin's projections of the states", "program": "our DFT code", "known_error": "In our tests on eleven compounds of Cr to Ni, VASP's U, which acts on other orbitals than our DFT code's, gave the d states 1 to 9 points more of the valence edge, in one made the lowest empty state another band's, and moved the d states' centre up by up to 0.4 eV and the anion's p down by up to 0.6 in the five where those were compared, while another choice of orbitals often changes a share by 10 to 60% of itself."}, "notes": ["Our DFT code projects the states on free atoms' orbitals, made orthogonal by Löwdin's method, and our own script averages over energy, so counts and shares are approximate.", "A shell's centre is the mean energy of the middle 80% of its filled states, over all its element's atoms, and its marks are the means around their 10% and 90% points. Its count includes its share of the bonds, so a formally empty shell has one too.", "What a shell has below the lowest energy that is counted, as in the 2s bands of N, O and F, is left out, so its count can be short.", "r²SCAN puts Gd's filled 4f states about 3 eV too high, and its empty ones too low.", "Energies are from the valence-band top, and states are counted down to −12 eV. A shell may have gaps between its marks, so its centre is a mean and needn't be a level. Weight in a distant band can pull a mark far out, and the centre too.", "The U lowers the filled states of the shell that it acts on and raises the empty ones, so these figures depend on its size.", "The shares of the highest filled and the lowest empty state are means over any states that are degenerate with them. Those within 0.3 eV can differ, since a flatter band nearby can outweigh that state.", "The rest of the states lies in shells that aren't named, such as most elements' outer s, or in no orbital, as between the atoms. Most metals' empty p shells aren't projected on, so their neighbours' counts and shares take in part of that weight.", "The d shell of Gd is wide enough to take in part of the neighbours' states, so its weight in the filled states can be too high.", "These states are calculated without spin–orbit coupling, which would split Gd 4f.", "The remaining notes are on the crystal's structure and ground state.", "In our tests on oxides, the gap in r²SCAN with a U missed measured ones by 0.5 eV on average, and was about as often too wide as too narrow.", "r²SCAN+U can choose the wrong magnetic order, or give one to a crystal that really has none.", "With a U, an order of the d orbitals can distort a crystal far more than it really does."], "caution": "The crystal's structure or ground state is in some doubt; see the notes after the results.", "structure": {"cell": {"a": 5.391, "b": 5.445, "c": 5.753, "alpha": 117.46, "beta": 90.48, "gamma": 118.72}, "sites": [["Gd", "2i", 0.135, 0.2639, 0.3966], ["V", "2i", 0.338, 0.6882, 0.0302], ["O", "2i", 0.0626, 0.7679, 0.2317], ["O", "2i", 0.2886, 0.814, 0.768], ["O", "2i", 0.466, 0.5248, 0.2322]], "relaxed_in": "r²SCAN+U (U = 1 eV on V)", "starting_structure": "a calculated one from the Open Quantum Materials Database"}, "values": {"filled_shells": {"Gd 5d": {"electrons_per_atom": 1.2, "centre_eV": -4.6, "lower_mark_eV": -5.8, "upper_mark_eV": -2.8}, "Gd 4f": {"electrons_per_atom": 7.1, "centre_eV": -4.17, "lower_mark_eV": -4.7, "upper_mark_eV": -3.5}, "V 3d": {"electrons_per_atom": 3.1, "centre_eV": -2.32, "lower_mark_eV": -5.4, "upper_mark_eV": -0.2}, "O 2p": {"electrons_per_atom": 4.9, "centre_eV": -4.05, "lower_mark_eV": -5.6, "upper_mark_eV": -2.6}}, "shares_within_0.3_eV_of_the_valence_band_top_percent": {"V 3d": 75, "O 2p": 20, "Gd 5d": 2, "Gd 4f": 1, "the rest": 2}, "shares_within_0.3_eV_of_the_conduction_band_bottom_percent": {"V 3d": 81, "O 2p": 11, "Gd 4f": 3, "Gd 5d": 3, "the rest": 2}, "shares_of_the_highest_filled_state_percent": {"V 3d": 71, "O 2p": 24, "Gd 4f": 2, "Gd 5d": 1, "the rest": 2}, "shares_of_the_lowest_empty_state_percent": {"V 3d": 74, "O 2p": 13, "Gd 5d": 9, "Gd 4f": 2, "the rest": 2}, "other_spins_edge_below_the_valence_band_top_eV": 2.17, "other_spins_edge_above_the_conduction_band_bottom_eV": 0.66, "top_and_bottom_have_opposite_spins": false}, "ground_state": {"method": "r²SCAN+U", "program": "our DFT code", "energy_above_hull_meV_per_atom": 163, "magnetic_order": "ferrimagnetic", "kind_of_order_is_decided_in_this_method": false}, "notes_on_the_results": {"notes": ["The remaining notes are on the crystal's structure and ground state.", "The crystal's relaxation began in space group R-3 with 10 atoms in the primitive cell, and didn't keep that symmetry.", "The crystal lies 163 meV per atom above another structure of this formula, one from the Materials Project in space group Pnma.", "The magnetic order is undecided, since the lowest states are too close to rank with confidence.", "The gap depends on the order: in r²SCAN+U and on the same k-points, another state, with opposed spins and no net moment, has a gap that is 0.20 eV wider.", "The electrons with a U may settle in several states, and this is the lowest that a search found in this cell."]}, "run_times": {"this_property": ["Our DFT code, r²SCAN+U single point with density of states (20 atoms, 75 k-points, 770-point k-mesh for the density of states, spin-polarised): 8.1 min on 16 vCPUs (AMD EPYC)."]}}